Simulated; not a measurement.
{"material": "amorphous SiO₂/largely crystalline HfO₂ with an oxide layer of Rb", "family": "dipole layers between amorphous silica and largely crystalline hafnia", "design": {"dopant": "Rb", "codopant": null, "share": 50}, "added_cations_1e14_per_cm2": {"Rb": 7.26}, "method": "Learned potentials made this structure. NEP89 quenched the two films, and PET-MAD relaxed them, and then, with every mass set to 25 u, melted the middle of the stack at 5000 K, held it at 3200 K for 4.5 ps, cooled it to 1400 K in 9 ps and then to 100 K, and relaxed it. r²SCAN at 500 eV (PAW, Γ point, dipole correction) then relaxed it for up to 12 steps, towards 0.12 eV/Å. Atoms tagged 0 stayed where the potentials put them, and those tagged 2 moved as one body. The undoped stacks' and crystalline oxides' values were calculated beforehand in the DFT code, with the same PAW files. A threshold shift is the vacuum step of a blank, which is the same stack with a layer of HfO₂, less this stack's.", "check_against_measurements": "This method missed its check: for six elements, differences between mean shifts were 0.32 V off, where 0.25 was allowed and predicting no change gives 0.44. That supports a large change's direction, and not its size. The other quantities are unchecked. No measured shift was compared for Rb.", "limits": "There is no silicon channel, gate metal or fixed charge, and the layer was put at the interface by hand. The potentials have no explicit long-range electrostatics. PET-MAD's energies favour large dipoles more than r²SCAN's do, so it probably exaggerates differences between layers. The slab's free faces can set its gap. The melt's height is fixed by an assumed volume for each oxide, which the added thickness mostly repeats.", "note": "This is one small glass. Its step scatters from glass to glass by 0.6 to 1.2 V, depending on the layer, so only the mean of many is a prediction. A state's shares are as the DFT code divides it among the atoms, and another division would give other shares.", "zero_of_the_shifts": "The blank only adds HfO₂ to HfO₂, which should shift nothing, yet its vacuum step lies 0.26 ± 0.05 V from that of the stack with no layer, for an unknown cause. So the zero of these shifts is unsure by about that much, and those from the blank were mostly more negative than the measured ones.", "threshold_shift_of_all_cells_V": {"mean": -2.166, "standard_error": 0.126, "cells": 112, "mean_from_the_stack_with_no_layer": -1.906}, "r2SCAN": {"vacuum_step_hafnia_less_silica_eV": 2.085, "slab_gap_eV": 2.518, "highest_filled_state_shares": {"Si": 0.0, "O": 0.92, "Hf": 0.04, "Rb": 0.05}, "lowest_empty_state_shares": {"Si": 0.25, "O": 0.7, "Hf": 0.0, "Rb": 0.05}, "threshold_shift_V": -3.625, "largest_force_left_eV_per_angstrom": 0.099, "dopants": {"Rb": {"effective_coordination_number": 3.99, "oxygen_bond_angstrom": 2.765, "share_of_its_oxygens_on_Si": 0.36, "share_of_its_oxygens_on_Hf": 0.64}}, "Si_O_Si_bridges": 47, "oxygens_on_one_Si": 2, "O_O_bonds": 0}, "structure_from_the_learned_potentials": {"cell_angstrom": [10.5, 10.5, 30.0], "elements": "Si O Si O O O O Si Si Si O Si Si O O O O O Si O O O Si Si O O Si O O Si Si O Si O O O O O Si O O Si O O O O O Si Si O O O O Si Si O O O O O O Si Si O O O O Si O Si O O O Hf Hf O Hf Hf O Hf Hf O O O O O O O O O Hf Hf Hf O O O O O O O Hf Hf Hf Hf O O O O Hf O O O Hf O O Hf O O O O O Hf O O O O O Hf O O O O Hf O Hf Hf Hf Hf O O O O O Hf Rb Rb Rb O Rb O Rb Rb O Rb Rb O", "tags": "111110010000110110011101010101100001001110000101001011000001110010111011222111211211211111222111121211121212111112122212112122121112111112111221111111111111", "positions_angstrom": [[7.219, 6.512, 10.122], [9.073, 9.685, 12.666], [1.705, 4.303, 10.75], [3.372, 1.07, 12.212], [7.257, 0.515, 10.02], [4.228, 0.771, 6.206], [3.615, 0.023, 8.56], [10.142, 6.42, 10.351], [8.544, 1.323, 6.322], [1.654, 8.799, 6.826], [7.317, 7.693, 6.303], [6.32, 3.353, 6.358], [6.35, 6.718, 12.79], [6.974, 3.065, 10.382], [10.498, 6.438, 8.747], [5.979, 5.944, 14.095], [10.133, 7.741, 11.308], [3.289, 8.769, 6.657], [4.272, 9.977, 7.175], [6.766, 8.1, 10.275], [0.623, 0.802, 12.44], [7.86, 7.393, 12.871], [1.027, 1.058, 6.037], [5.694, 3.091, 9.34], [3.034, 5.487, 8.223], [5.994, 1.264, 12.123], [7.544, 6.204, 6.946], [10.173, 7.741, 14.101], [8.376, 9.32, 8.186], [4.67, 0.867, 11.217], [7.254, 1.676, 11.157], [3.107, 3.1, 7.332], [0.102, 6.146, 7.167], [7.594, 2.522, 5.773], [7.888, 10.376, 5.906], [8.642, 1.672, 11.997], [9.104, 5.886, 6.639], [1.35, 9.315, 8.368], [1.887, 1.47, 11.672], [9.745, 0.105, 10.195], [8.645, 5.883, 10.482], [2.081, 4.222, 7.867], [1.308, 1.248, 7.643], [0.946, 4.78, 6.86], [2.177, 1.953, 5.259], [1.723, 3.075, 11.818], [8.712, 1.345, 7.966], [5.231, 8.283, 10.815], [7.343, 9.203, 6.906], [6.665, 4.953, 6.365], [4.655, 2.008, 10.038], [1.139, 9.95, 5.779], [4.724, 9.82, 10.764], [3.947, 5.675, 9.563], [8.544, 0.18, 9.09], [5.803, 9.532, 7.298], [6.145, 2.661, 7.836], [0.892, 7.412, 6.518], [7.179, 6.339, 8.524], [6.335, 5.846, 11.352], [1.444, 3.706, 9.275], [9.673, 0.385, 11.803], [2.012, 0.276, 8.754], [4.918, 3.121, 5.521], [3.111, 5.097, 10.845], [10.025, 1.533, 5.677], [1.816, 0.915, 10.186], [9.382, 8.039, 12.785], [5.146, 4.602, 9.323], [3.613, 2.255, 6.032], [4.34, 7.229, 9.884], [5.242, 7.911, 12.401], [2.03, 9.59, 22.892], [9.036, 7.918, 24.022], [0.297, 5.482, 22.414], [0.282, 6.192, 20.505], [9.015, 2.54, 21.744], [8.991, 2.491, 17.606], [9.045, 4.492, 22.92], [3.494, 4.764, 19.18], [5.612, 7.808, 20.188], [7.286, 6.673, 24.15], [2.039, 9.5, 18.921], [7.23, 0.983, 21.587], [5.534, 1.526, 23.597], [2.129, 6.42, 18.582], [9.026, 1.998, 15.741], [3.633, 3.833, 17.387], [0.232, 3.894, 17.133], [5.496, 1.585, 19.793], [3.777, 0.19, 23.429], [7.278, 0.19, 23.441], [5.533, 7.926, 24.016], [3.795, 8.779, 20.576], [3.746, 3.622, 21.134], [0.252, 1.256, 17.872], [0.302, 8.762, 20.604], [3.788, 9.112, 24.732], [7.241, 1.279, 17.841], [9.036, 1.522, 23.613], [0.273, 0.174, 19.636], [1.968, 2.418, 17.549], [3.782, 0.194, 19.629], [3.797, 5.485, 22.413], [3.878, 6.257, 20.494], [2.035, 1.526, 23.594], [7.34, 6.217, 20.53], [2.025, 7.019, 22.216], [7.183, 5.178, 18.771], [3.812, 1.026, 21.599], [2.05, 1.439, 19.85], [7.317, 8.802, 20.644], [1.995, 2.511, 21.7], [5.547, 4.499, 22.909], [1.983, 2.077, 15.664], [0.276, 0.188, 23.44], [5.527, 7.018, 22.21], [3.786, 6.671, 24.153], [9.019, 1.546, 19.834], [0.282, 9.108, 24.741], [1.731, 3.893, 19.295], [7.293, 0.204, 19.626], [7.276, 9.111, 24.741], [5.93, 6.796, 18.423], [2.046, 4.496, 22.911], [0.287, 6.667, 24.159], [7.275, 3.53, 21.365], [7.301, 5.482, 22.412], [0.264, 3.497, 21.46], [5.472, 2.184, 15.733], [7.294, 3.908, 17.174], [5.535, 9.591, 22.88], [5.5, 2.5, 17.637], [9.028, 9.59, 18.996], [0.149, 5.152, 18.72], [9.053, 7.783, 20.181], [5.541, 2.528, 21.71], [2.032, 7.922, 24.021], [3.753, 1.193, 17.794], [5.547, 9.603, 18.995], [0.283, 0.955, 21.588], [9.039, 7.015, 22.214], [9.03, 9.586, 22.895], [2.051, 7.765, 20.191], [0.245, 10.25, 15.606], [7.259, 3.509, 14.32], [7.261, 0.159, 15.283], [0.543, 5.323, 11.151], [8.197, 6.824, 15.846], [8.995, 4.117, 19.161], [0.21, 3.609, 14.414], [3.826, 4.101, 14.649], [9.115, 6.636, 18.45], [3.829, 7.846, 16.973], [3.784, 0.353, 15.064], [5.509, 4.144, 19.132]]}, "structure_after_r2SCAN": {"cell_angstrom": [10.5, 10.5, 30.0], "elements": "Si O Si O O O O Si Si Si O Si Si O O O O O Si O O O Si Si O O Si O O Si Si O Si O O O O O Si O O Si O O O O O Si Si O O O O Si Si O O O O O O Si Si O O O O Si O Si O O O Hf Hf O Hf Hf O Hf Hf O O O O O O O O O Hf Hf Hf O O O O O O O Hf Hf Hf Hf O O O O Hf O O O Hf O O Hf O O O O O Hf O O O O O Hf O O O O Hf O Hf Hf Hf Hf O O O O O Hf Rb Rb Rb O Rb O Rb Rb O Rb Rb O", "tags": "111110010000110110011101010101100001001110000101001011000001110010111011222111211211211111222111121211121212111112122212112122121112111112111221111111111111", "positions_angstrom": [[7.218, 6.487, 10.136], [9.076, 9.636, 12.599], [1.707, 4.281, 10.748], [3.39, 1.039, 12.191], [7.255, 0.51, 10.002], [4.228, 0.771, 6.206], [3.615, 0.023, 8.56], [10.127, 6.381, 10.341], [8.544, 1.323, 6.322], [1.654, 8.799, 6.826], [7.317, 7.693, 6.303], [6.32, 3.353, 6.358], [6.362, 6.659, 12.8], [6.986, 3.052, 10.372], [10.498, 6.438, 8.747], [6.038, 5.896, 14.117], [10.102, 7.731, 11.223], [3.289, 8.769, 6.657], [4.272, 9.977, 7.175], [6.759, 8.073, 10.265], [0.641, 0.747, 12.412], [7.844, 7.376, 12.774], [1.027, 1.058, 6.037], [5.699, 3.083, 9.352], [3.034, 5.487, 8.223], [6.005, 1.244, 12.1], [7.544, 6.204, 6.946], [10.188, 7.624, 13.983], [8.376, 9.32, 8.186], [4.685, 0.845, 11.207], [7.266, 1.664, 11.154], [3.107, 3.1, 7.332], [0.102, 6.146, 7.167], [7.594, 2.522, 5.773], [7.888, 10.376, 5.906], [8.662, 1.649, 11.968], [9.104, 5.886, 6.639], [1.35, 9.315, 8.368], [1.904, 1.436, 11.678], [9.76, 0.108, 10.167], [8.639, 5.816, 10.456], [2.081, 4.222, 7.867], [1.308, 1.248, 7.643], [0.946, 4.78, 6.86], [2.177, 1.953, 5.259], [1.732, 3.04, 11.787], [8.712, 1.345, 7.966], [5.234, 8.252, 10.833], [7.343, 9.203, 6.906], [6.665, 4.953, 6.365], [4.657, 1.994, 10.025], [1.139, 9.95, 5.779], [4.731, 9.792, 10.768], [3.952, 5.663, 9.568], [8.544, 0.18, 9.09], [5.803, 9.532, 7.298], [6.145, 2.661, 7.836], [0.892, 7.412, 6.518], [7.179, 6.339, 8.524], [6.32, 5.81, 11.338], [1.443, 3.698, 9.262], [9.683, 0.36, 11.789], [2.012, 0.276, 8.754], [4.918, 3.121, 5.521], [3.118, 5.065, 10.833], [10.025, 1.533, 5.677], [1.825, 0.919, 10.174], [9.366, 7.986, 12.717], [5.146, 4.59, 9.299], [3.613, 2.255, 6.032], [4.331, 7.217, 9.881], [5.242, 7.854, 12.409], [2.404, 9.058, 22.671], [9.41, 7.387, 23.801], [0.671, 4.95, 22.193], [0.663, 5.677, 20.286], [9.388, 2.023, 21.537], [9.352, 1.976, 17.451], [9.419, 3.961, 22.698], [3.851, 4.244, 18.989], [5.988, 7.284, 19.982], [7.661, 6.142, 23.929], [2.414, 8.974, 18.709], [7.6, 0.478, 21.368], [5.908, 0.995, 23.375], [2.507, 5.899, 18.353], [9.361, 1.586, 15.534], [3.996, 3.296, 17.205], [0.614, 3.353, 16.98], [5.862, 1.056, 19.566], [4.151, -0.341, 23.208], [7.652, -0.341, 23.22], [5.907, 7.395, 23.795], [4.171, 8.264, 20.366], [4.116, 3.104, 20.912], [0.608, 0.72, 17.647], [0.673, 8.247, 20.392], [4.162, 8.581, 24.511], [7.602, 0.741, 17.617], [9.411, 0.991, 23.391], [0.647, -0.361, 19.423], [2.319, 1.905, 17.388], [4.149, -0.336, 19.418], [4.171, 4.954, 22.191], [4.259, 5.746, 20.266], [2.41, 0.995, 23.373], [7.712, 5.718, 20.319], [2.399, 6.488, 21.994], [7.553, 4.63, 18.608], [4.173, 0.509, 21.375], [2.417, 0.926, 19.596], [7.685, 8.295, 20.437], [2.364, 1.988, 21.494], [5.921, 3.967, 22.688], [2.327, 1.641, 15.46], [0.65, -0.343, 23.218], [5.901, 6.487, 21.989], [4.16, 6.14, 23.932], [9.384, 1.02, 19.599], [0.656, 8.577, 24.52], [2.094, 3.374, 19.092], [7.659, -0.322, 19.419], [7.65, 8.58, 24.52], [6.346, 6.278, 18.196], [2.42, 3.965, 22.69], [0.661, 6.136, 23.938], [7.644, 3.023, 21.117], [7.676, 4.951, 22.191], [0.635, 2.974, 21.241], [5.816, 1.763, 15.528], [7.661, 3.371, 17.021], [5.909, 9.06, 22.659], [5.848, 1.984, 17.467], [9.389, 9.054, 18.767], [0.517, 4.656, 18.518], [9.426, 7.267, 19.985], [5.916, 2.007, 21.505], [2.406, 7.39, 23.8], [4.126, 0.654, 17.562], [5.917, 9.065, 18.76], [0.659, 0.434, 21.362], [9.413, 6.484, 21.993], [9.404, 9.054, 22.674], [2.428, 7.243, 19.977], [0.6, 9.923, 15.348], [7.562, 3.391, 14.407], [7.559, -0.18, 15.074], [0.545, 5.303, 11.134], [8.25, 7.039, 16.085], [9.378, 3.592, 18.967], [0.487, 3.322, 14.426], [4.098, 3.638, 14.569], [9.496, 6.116, 18.243], [4.253, 7.364, 16.781], [4.119, -0.098, 14.898], [5.868, 3.617, 18.93]]}, "run_times": ["melt and quench of 2 cells with the learned potential PET-MAD, 64 runs (156 atoms): 2,021 to 5,232 s each on 4 vCPUs (AMD EPYC, Intel Xeon).", "r²SCAN relaxation, 121 runs (156 atoms): 140 to 1,164 s each on 16 vCPUs (AMD EPYC, Intel Xeon).", "HSE06 single point, 4 runs (156 atoms): 389 to 1,005 s each on 16 vCPUs (AMD EPYC, Intel Xeon)."]}